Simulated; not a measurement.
{"formula": "ZrCoH3", "space_group": "Cmcm", "property": "magnetic ground state among collinear orders", "method": {"name": "r²SCAN", "program": "dft", "known_error": "On metals of V to Ni other than oxides and halides in our tests, it told rightly whether a magnet has a net moment or is an antiferromagnet in 82 of 96, made strong magnets' net moments 14% too large on average, and gave moments to 13 of 22 that have no magnetic order. Its competing phases and elements may have used one too. Put on one zero, their energies agreed within 0.13 meV per atom in nine of ten, but about one magnetic run in fifty ended in another state."}, "notes": ["The moments are spins alone, and a site's is that within a sphere whose radius is about 0.4 of its atom's shortest bond.", "r²SCAN can give a metal moments that are too large, or that the real one lacks, and can choose the wrong order."], "caution": "Some of these results are doubtful; see the notes after them.", "structure": {"cell": {"a": 3.496, "b": 10.507, "c": 4.348}, "sites": [["Zr", "4c", 0, 0.1319, 0.25], ["Co", "4c", 0, 0.4252, 0.25], ["H", "4c", 0, 0.9249, 0.25], ["H", "8f", 0, 0.3113, 0.5019]], "relaxed_in": "r²SCAN", "starting_structure": "a calculated one from the Materials Project"}, "values": {"magnetic_order": "antiferromagnetic", "kind_of_order_is_decided_in_this_method": true, "net_moment_μB_per_formula_unit": 0.0, "site_moments_μB": {"Co": [1.17, -1.17]}, "list_of_orders": [{"order": "spins opposed in none of the Co–Co pairs at 2.70 Å, all at 3.49 Å, half at 4.59 Å and half at 5.51 Å", "energy_meV_per_magnetic_atom": -54}, {"order": "the ground state's order (spins opposed in half of the Co–Co pairs at 2.70 Å, all at 3.49 Å, half at 4.59 Å and half at 5.51 Å)", "energy_meV_per_magnetic_atom": -53}, {"order": "spins opposed in all of the Co–Co pairs at 2.70 Å, all at 3.49 Å, half at 4.59 Å and half at 5.51 Å", "energy_meV_per_magnetic_atom": -25}, {"order": "parallel spins", "energy_meV_per_magnetic_atom": 0}]}, "ground_state": {"method": "r²SCAN", "program": "dft", "energy_above_hull_meV_per_atom": 0}, "notes_on_the_results": {"notes": ["By their coarse meshes of k-points, the list's energies can be several meV off.", "Spins are opposed in half of the Co–Co pairs at 2.68 Å and in all at 3.50 Å. The spins form (111) layers 0.9 to 1.7 Å apart, two up and two down.", "This is the lowest state found from ten collinear starts. The list's distances and energies, per Co, are from rougher runs with fewer k-points, on the structure relaxed from parallel spins. With the two compared states relaxed and with the full k-points, this state lies 58 meV per Co below parallel spins. The order that is lowest in the list has no final run to set against this one, so the pattern of the opposed spins is in doubt. The list leaves out further states, from +19.8 up.", "In its magnetic order, a distortion strains the crystal by up to 0.4% and shifts atoms by up to 0.01 Å, which is averaged out in the structure that is given."]}}